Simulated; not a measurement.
{"formula": "Li4Ca2MgSi2N6", "space_group": "C2/m", "property": "lattice thermal conductivity", "of": {"temperature_K": 600}, "method": {"name": "the phonons' Boltzmann equation with three-phonon, four-phonon and isotope scattering, and wave-like tunnelling between branches, on forces from r²SCAN", "program": "The DFT code, phono3py 4.13 and FourPhonon 1.3, with our own scripts for the force constants", "known_error": "In our test of r²SCAN near 300 K on 7 crystals with such strongly damped phonons, it was typically a factor of 1.4 from the measured value, and mostly too low."}, "notes": ["The crystal is taken as perfectly ordered, and any mixing of its elements on one kind of site, as in a solid solution, would usually lower the conductivity, and greatly if their masses differ widely.", "The conductivity is a mean over directions, for the perfect lattice as it is at 0 K, whether or not that survives to this temperature.", "The force constants were fitted to the forces in 92 randomly displaced supercells, with Born charges found by perturbation theory with r²SCAN.", "The strongest bonds set the cubic forces' share, which says little of a loosely held atom.", "The carriers' medians are weighted by the heat that each mode carries, and that of the free path needn't be the product of the other two. These medians follow whichever modes still carry the heat, so more scattering can raise them.", "Branches are counted from the lowest at each wavevector.", "The phonons' mesh has 490 wavevectors, and a listed mode's share of the heat is that of all its equivalent wavevectors together. The modes nearest Γ also stand for the longer waves that the mesh misses, so their shares, and those of the lowest frequencies, depend on the mesh.", "Tunnelling between branches is in the conductivity, and is left out of the shares of the heat and of the medians.", "Wavevectors q are in the reciprocal axes of the conventional cell.", "The remaining notes are on the crystal's structure and ground state.", "The gap in r²SCAN is typically 20 to 30% too narrow, by our tests."], "caution": "Some of these results are doubtful; see the notes after them.", "values": {"conductivity_W_per_m_K": 4.0, "conductivity_by_axis_W_per_m_K": {"a": 4.1, "b": 3.6, "c": 4.2}, "principal_conductivities_W_per_m_K": [3.1, 3.6, 5.4], "isotopically_pure_conductivity_W_per_m_K": 4.1, "conductivity_in_100_nm_grains_W_per_m_K": 3.5, "conductivity_by_axis_within_one_100_nm_grain_W_per_m_K": {"a": 3.5, "b": 3.1, "c": 3.7}, "frequency_below_which_heat_is_carried_in_100_nm_grains_cm-1": {"50%": 139, "90%": 367}, "percent_of_heat_by_the_lowest_three_branches_in_100_nm_grains": 58, "lattice_thermal_diffusivity_mm2_per_s": 1.2, "isochoric_heat_capacity_MJ_per_m3_K": 3.48, "heat_carriers": {"median_free_path_nm": 9.2, "median_speed_km_per_s": 5.3, "median_lifetime_ps": 1.5, "percent_of_heat_capacity_that_carries_half_the_heat": 0.76}, "frequency_below_which_heat_is_carried_cm-1": {"50%": 123, "90%": 341}, "percent_of_heat_by_frequency_cm-1": {"0 to 50": 8, "50 to 100": 31, "100 to 150": 25, "150 to 200": 15, "200 to 250": 6, "250 to 300": 3, "300 to 350": 3, "350 to 400": 3, "400 to 450": 1, "450 to 500": 1, "over 500": 5}, "percent_of_heat_by_branch": {"1": 10, "2": 29, "3": 24, "4": 15, "5": 3, "6": 1, "7 to 45": 18}, "modes_that_carry_the_most_heat": [{"branch": 3, "at": "q = (0, 0, 1/7)", "equivalent_wavevectors": 2, "frequency_cm-1": 79, "speed_km_per_s": 9.6, "lifetime_ps": 7.3, "percent_of_heat": 4.5}, {"branch": 2, "at": "q = (1/7, 1/5, 0)", "equivalent_wavevectors": 4, "frequency_cm-1": 71, "speed_km_per_s": 6.6, "lifetime_ps": 9.8, "percent_of_heat": 4.3}, {"branch": 3, "at": "q = (1/7, 0, 0)", "equivalent_wavevectors": 2, "frequency_cm-1": 74, "speed_km_per_s": 9.9, "lifetime_ps": 5.7, "percent_of_heat": 3.5}, {"branch": 3, "at": "q = (0, 1/5, 0)", "equivalent_wavevectors": 2, "frequency_cm-1": 64, "speed_km_per_s": 9.3, "lifetime_ps": 5.8, "percent_of_heat": 2.4}, {"branch": 2, "at": "q = (1/7, 0, 0)", "equivalent_wavevectors": 2, "frequency_cm-1": 45, "speed_km_per_s": 5.5, "lifetime_ps": 11, "percent_of_heat": 2.0}, {"branch": 2, "at": "q = (0, 1/5, 0)", "equivalent_wavevectors": 2, "frequency_cm-1": 42, "speed_km_per_s": 6.1, "lifetime_ps": 11, "percent_of_heat": 2.0}, {"branch": 4, "at": "q = (0, 1/5, 1/7)", "equivalent_wavevectors": 4, "frequency_cm-1": 103, "speed_km_per_s": 8.9, "lifetime_ps": 2.3, "percent_of_heat": 1.9}, {"branch": 2, "at": "q = (0, 1/5, 1/7)", "equivalent_wavevectors": 4, "frequency_cm-1": 69, "speed_km_per_s": 6.2, "lifetime_ps": 3.8, "percent_of_heat": 1.5}], "heat_capacity_weighted_anharmonic_linewidth_percent_of_frequency": 5.0, "cubic_forces_at_classical_thermal_displacements_percent_of_harmonic": 21, "four_phonon_percent_of_heat_carrying_phonons_scattering": 13, "tunnelling_percent_of_conductivity": 19}, "structure": {"cell": {"a": 5.876, "b": 9.774, "c": 5.597, "beta": 94.88}, "sites": [["Li", "8j", 0.1611, 0.1711, 0.6244], ["Ca", "4g", 0, 0.3221, 0], ["Mg", "2a", 0, 0, 0], ["Si", "4i", 0.3213, 0, 0.3674], ["N", "4i", 0.378, 0, 0.6873], ["N", "8j", 0.1776, 0.1442, 0.2521]], "relaxed_in": "r²SCAN", "starting_structure": "a calculated one from the Materials Project"}, "ground_state": {"method": "r²SCAN", "program": "dft", "energy_above_hull_meV_per_atom": 0, "magnetic_order": "none"}, "notes_on_the_results": {"notes": ["The direction of the lowest principal value lies 40° from a.", "The conductivity would be 13% higher without four-phonon scattering, and unchanged in the relaxation-time approximation.", "Our own correction for the longest sound waves, which phono3py's mesh samples poorly, gives 12% of the conductivity.", "The grains' walls are taken to scatter every phonon. The conductivity in grains includes 0.76 W/(m K) of tunnelling, which was calculated again with the walls' scattering added to the modes' widths. The values by axis within one grain include tunnelling.", "Tunnelling isn't calculated again for the mean values without four-phonon scattering and with one isotope of each element, but is held at 0.76 W/(m K).", "By the fitted force constants, the lowest optical mode at Γ is 64 cm⁻¹, with 68% of its kinetic energy on Mg and 13% on Li; and the lowest mode of the waves that double the cell, at q = (1/2, 1/2, 1/2), is 60 cm⁻¹, with 70% of its kinetic energy on Mg and 12% on N. A mode can be low because its atoms are heavy, so these shares needn't show which atom is held most loosely.", "At 600 K its phonons are strongly damped. Heat then also shifts their frequencies, which is left out, and can change the value by a third or more.", "A separate calculation of its harmonic spectrum, by frozen waves, found no imaginary mode at its own wavevectors."]}, "run_times": {"this_property": ["Drawing of randomly displaced supercells: 2 s on 4 vCPUs (AMD EPYC).", "r²SCAN single point, 32 runs: from 10 s (45 atoms, 6 k-points) to 19 s (45 atoms, 12 k-points) on 4 vCPUs (AMD EPYC), summing to 7.5 min.", "r²SCAN single point, 64 runs: from 6 s (75 atoms, 6 k-points) to 12 s (75 atoms, 9 k-points) on 16 vCPUs (AMD EPYC), summing to 9.2 min.", "r²SCAN DFPT permittivity and Born charges with their ground state (15 atoms, 60 k-points, further k-points of its own for the field's response): 10 s on 16 vCPUs (AMD EPYC).", "phono3py and FourPhonon, phonon Boltzmann transport with three-phonon scattering and randomly sampled four-phonon processes, after a fit of force constants to given forces (15 atoms, 490 three-phonon q-points): 5.4 min on 16 vCPUs (Intel Xeon).", "Together these used 4.5 vCPU-hours."]}}